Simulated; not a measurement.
{"series": "F at the O vacancy of amorphous SiO₂ in a stack of amorphous SiO₂ on amorphous InGaZnO₄ (model 2), by its depth at interface 1, amorphous InGaZnO₄ under amorphous SiO₂", "what_changes": "its depth, and with it the local bonds and strain, which differ from site to site", "about": "These values are gathered from the members' own records, and the series may have further members that aren't given here. A pair of members is compared in the methods that have both. The methods disagree on it if two put it in opposite orders, each by more than any stated margin, and it's otherwise too close to tell if one is within that margin. Signs are counted likewise. A percentage is null where the mean size is within the margin. Agreement between methods doesn't show that they're right.", "quantities": [{"quantity": "the binding energy against the free atoms or radicals, in eV, with the Fermi level at mid-gap in amorphous InGaZnO₄", "methods_and_checks": ["Plane-wave PAW DFT, with waves that fade out about a cutoff of 510 eV and end at 561, the one k-point (¼, ¼, ¼) and 0.01 eV of Gaussian smearing. The meta-GGA r²SCAN and the screened hybrid HSE06 each relaxed all the atoms, at a fixed lattice. The learned potential PET-MAD proposed the forms. Each defect is in its lowest held charge, and a group such as OH is whole unless a note says otherwise. A layer's band edges are calculated apart, in the same functional on a k-mesh, and lined up by the potential at its inner atoms. They are the bulk material's, and lack a thin layer's confinement, though a monolayer's are those of the lone sheet. A crystal's have r²SCAN's shift from spin–orbit coupling, which nothing else has, and a glass's lie in the tails of its bands. Against 10 measured activation energies of H₂'s reaction with dangling bonds and of the H's loss, with zero-point terms, HSE06 was 0.35 eV off on average (16% of their size). That missed our marks, but beat predicting no change between like cases. The others' mean misses were: HISS 0.36 eV (17%), r²SCAN 0.39 eV (18%). At the Si and Ge of a channel, its barriers counted from H₂ in the gas were on average 0.33 eV too low (21%), and its energies to free an H atom 0.48 eV too high (18%). Some of the measured barriers count from H₂ dissolved in the oxide, which could move that first error by 0.1 eV (6%) either way. Those are all in Si, SiGe, SiC or SiO₂, and no other material's, passivant's or step's energy was checked. r²SCAN's anharmonic X–H stretches were on average 2.6% from 12 measured ones, some of them on free surfaces. That failed our check, as it did no better between like cases than predicting no change. Against 10 measured levels of dangling bonds at Si and SiC under SiO₂, HSE06 was 0.58 eV off on average (28% of the gap). That failed our check, as it did no better between like cases than predicting no change. On Si its +1/0 levels were on average 0.31 eV too low (28%), and its 0/−1 levels 0.13 eV too high (12%). On SiC those of a C adatom over a second-layer C, which may not be the measured centre, were 2.01 eV too high (62%). Against 46 measured levels of main-group defects in bulk crystals, placed in the middle of such stacks' channels, HSE06 gave a value for 43, and was 0.13 eV off on average (7% of the gap). That missed our marks, but beat predicting no change between like cases. Against 24 measured levels of transition metals placed likewise, HSE06 was 0.18 eV off on average (13% of the gap). That passed our check. Against 9 measured levels in insulators, which are less surely assigned, HSE06 gave a value for 7, and was 0.54 eV off on average (8% of the insulator's calculated gap), mostly too low. That missed our marks, but beat predicting no change between like cases. Against 36 measured valence offsets at insulators, HSE06 was 0.73 eV off on average (36% of their size), mostly too low. That missed our marks, but beat predicting no change between like cases. HSE06's isotropic hyperfine couplings were a median of 22% from 9 measured ones. That missed our marks, but beat predicting no change between like cases. For amorphous SiO₂ on amorphous InGaZnO₄ (model 2), the HSE06 barrier for holes from amorphous InGaZnO₄ into amorphous SiO₂, as a mean over its interfaces, is 0.48 eV (30%) under one laboratory's measurement."], "members": [{"member": "at a depth of -0.5 Å (O186, which was bonded to one In, one Si and one Zn)", "note": "At mid-gap HSE06 has the charge +2 when bare, and +1 with the passivant. Bare: In HSE06's charge +2, +1 and 0 the atoms that have moved or rebonded reach nearly or right across the cell, so that form may need its own periodic images. Bare: In HSE06 these atoms have left their sites in the clean stack, by up to 2.2 Å: in charge +2, Si157; in charge +1 and 0, Zn44 and Si157. The energies and levels of such a charge include that rearrangement. Bare: In HSE06's charge +2, +1 and 0 the stack has rebonded well beyond the defect, and an atom over 5 Å away has moved by over 1 Å. Its energy and levels include that rearrangement.", "HSE06": 4.43, "HISS": 4.38, "r²SCAN": 5.06}, {"member": "at a depth of 0.4 Å (O241, which was bonded to two In and one Si)", "note": "At mid-gap HSE06 has the charge +2 when bare, and +1 with the passivant. Bare: In HSE06 these atoms have left their sites in the clean stack, by up to 2.8 Å: in charge +2, +1 and 0, In28. The energies and levels of such a charge include that rearrangement. Bare: In HSE06's charge +2 the stack has rebonded well beyond the defect, and an atom over 5 Å away has moved by over 1 Å. Its energy and levels include that rearrangement. With the passivant: In HSE06 these atoms have left their sites in the clean stack, by up to 2.8 Å: in charge +1, In28. The energies and levels of such a charge include that rearrangement. With the passivant: In HSE06's charge +1 the stack has rebonded well beyond the defect, and an atom over 5 Å away has moved by over 1 Å. Its energy and levels include that rearrangement.", "HSE06": 6.33, "HISS": 6.49, "r²SCAN": 6.78}, {"member": "at a depth of 1.7 Å (O204, which was bonded to two Si)", "note": "At mid-gap HSE06 has the charge +2 when bare, and +1 with the passivant. Bare: In HSE06's charge +2 and +1 the atoms that have moved or rebonded reach nearly or right across the cell, so that form may need its own periodic images. Bare: In r²SCAN charge +1 lies 0.48 eV lower, by its relaxation alone, once the defect has moved to a site nearby, which isn't counted here. Bare: In HSE06 charge +2 lies 0.31 eV lower, by its relaxation alone, once the defect has moved to a site nearby, which isn't counted here. Bare: In HSE06 these atoms have left their sites in the clean stack, by up to 1.8 Å: in charge +2 and +1, O234. The energies and levels of such a charge include that rearrangement. Bare: In charge +2 the atoms ended in different forms in HSE06 and r²SCAN, so part of their difference is one of structure. Bare: In HSE06's charge +1 the stack has rebonded well beyond the defect, and an atom over 5 Å away has moved by over 1 Å. Its energy and levels include that rearrangement. With the passivant: In r²SCAN charge +1 lies 0.75 eV lower, by its relaxation alone, once the defect has moved to a site nearby, which isn't counted here. With the passivant: In HSE06's charge −1 the stack has rebonded well beyond the defect, and an atom over 5 Å away has moved by over 1 Å. Its energy and levels include that rearrangement.", "HSE06": 5.5, "HISS": 5.56, "r²SCAN": 5.73}, {"member": "at a depth of 5.7 Å (O130, which was bonded to two Si)", "note": "At mid-gap HSE06 has the charge +2 when bare, and +1 with the passivant.", "HSE06": 5.31, "HISS": 5.61, "r²SCAN": 5.93}], "agreement": {"margin": 0.05, "all methods": {"on_each_member's_sign": {"agree": 4, "disagree": 0}, "on_each_pair's_order": {"agree": 5, "disagree": 1}}, "HISS against HSE06": {"on_each_member's_sign": {"agree": 4, "disagree": 0}, "on_each_pair's_order": {"agree": 5, "disagree": 0, "too_close_to_tell": 1}, "mean_difference": 0.118, "mean_absolute_difference_as_percent_of_the_mean_size": 2.6, "mean_absolute_difference_in_changes_between_members_as_percent_of_their_mean_size": 19.5}, "r²SCAN against HSE06": {"on_each_member's_sign": {"agree": 4, "disagree": 0}, "on_each_pair's_order": {"agree": 5, "disagree": 1}, "mean_difference": 0.483, "mean_absolute_difference_as_percent_of_the_mean_size": 8.9, "mean_absolute_difference_in_changes_between_members_as_percent_of_their_mean_size": 23.3}}}, {"quantity": "the energy that passivation takes up, in eV, with atoms exchanged with their elements and the Fermi level at mid-gap in amorphous InGaZnO₄", "methods_and_checks": ["Plane-wave PAW DFT, with waves that fade out about a cutoff of 510 eV and end at 561, the one k-point (¼, ¼, ¼) and 0.01 eV of Gaussian smearing. The meta-GGA r²SCAN and the screened hybrid HSE06 each relaxed all the atoms, at a fixed lattice. The learned potential PET-MAD proposed the forms. Each defect is in its lowest held charge, and a group such as OH is whole unless a note says otherwise. A layer's band edges are calculated apart, in the same functional on a k-mesh, and lined up by the potential at its inner atoms. They are the bulk material's, and lack a thin layer's confinement, though a monolayer's are those of the lone sheet. A crystal's have r²SCAN's shift from spin–orbit coupling, which nothing else has, and a glass's lie in the tails of its bands. Against 10 measured activation energies of H₂'s reaction with dangling bonds and of the H's loss, with zero-point terms, HSE06 was 0.35 eV off on average (16% of their size). That missed our marks, but beat predicting no change between like cases. The others' mean misses were: HISS 0.36 eV (17%), r²SCAN 0.39 eV (18%). At the Si and Ge of a channel, its barriers counted from H₂ in the gas were on average 0.33 eV too low (21%), and its energies to free an H atom 0.48 eV too high (18%). Some of the measured barriers count from H₂ dissolved in the oxide, which could move that first error by 0.1 eV (6%) either way. Those are all in Si, SiGe, SiC or SiO₂, and no other material's, passivant's or step's energy was checked. r²SCAN's anharmonic X–H stretches were on average 2.6% from 12 measured ones, some of them on free surfaces. That failed our check, as it did no better between like cases than predicting no change. Against 10 measured levels of dangling bonds at Si and SiC under SiO₂, HSE06 was 0.58 eV off on average (28% of the gap). That failed our check, as it did no better between like cases than predicting no change. On Si its +1/0 levels were on average 0.31 eV too low (28%), and its 0/−1 levels 0.13 eV too high (12%). On SiC those of a C adatom over a second-layer C, which may not be the measured centre, were 2.01 eV too high (62%). Against 46 measured levels of main-group defects in bulk crystals, placed in the middle of such stacks' channels, HSE06 gave a value for 43, and was 0.13 eV off on average (7% of the gap). That missed our marks, but beat predicting no change between like cases. Against 24 measured levels of transition metals placed likewise, HSE06 was 0.18 eV off on average (13% of the gap). That passed our check. Against 9 measured levels in insulators, which are less surely assigned, HSE06 gave a value for 7, and was 0.54 eV off on average (8% of the insulator's calculated gap), mostly too low. That missed our marks, but beat predicting no change between like cases. Against 36 measured valence offsets at insulators, HSE06 was 0.73 eV off on average (36% of their size), mostly too low. That missed our marks, but beat predicting no change between like cases. HSE06's isotropic hyperfine couplings were a median of 22% from 9 measured ones. That missed our marks, but beat predicting no change between like cases. For amorphous SiO₂ on amorphous InGaZnO₄ (model 2), the HSE06 barrier for holes from amorphous InGaZnO₄ into amorphous SiO₂, as a mean over its interfaces, is 0.48 eV (30%) under one laboratory's measurement."], "members": [{"member": "at a depth of -0.5 Å (O186, which was bonded to one In, one Si and one Zn)", "note": "At mid-gap HSE06 has the charge +2 when bare, and +1 with the passivant. Bare: In HSE06's charge +2, +1 and 0 the atoms that have moved or rebonded reach nearly or right across the cell, so that form may need its own periodic images. Bare: In HSE06 these atoms have left their sites in the clean stack, by up to 2.2 Å: in charge +2, Si157; in charge +1 and 0, Zn44 and Si157. The energies and levels of such a charge include that rearrangement. Bare: In HSE06's charge +2, +1 and 0 the stack has rebonded well beyond the defect, and an atom over 5 Å away has moved by over 1 Å. Its energy and levels include that rearrangement.", "HSE06": -3.65, "r²SCAN": -4.2}, {"member": "at a depth of 0.4 Å (O241, which was bonded to two In and one Si)", "note": "At mid-gap HSE06 has the charge +2 when bare, and +1 with the passivant. Bare: In HSE06 these atoms have left their sites in the clean stack, by up to 2.8 Å: in charge +2, +1 and 0, In28. The energies and levels of such a charge include that rearrangement. Bare: In HSE06's charge +2 the stack has rebonded well beyond the defect, and an atom over 5 Å away has moved by over 1 Å. Its energy and levels include that rearrangement. With the passivant: In HSE06 these atoms have left their sites in the clean stack, by up to 2.8 Å: in charge +1, In28. The energies and levels of such a charge include that rearrangement. With the passivant: In HSE06's charge +1 the stack has rebonded well beyond the defect, and an atom over 5 Å away has moved by over 1 Å. Its energy and levels include that rearrangement.", "HSE06": -5.56, "HISS": -5.84, "r²SCAN": -5.92}, {"member": "at a depth of 1.7 Å (O204, which was bonded to two Si)", "note": "At mid-gap HSE06 has the charge +2 when bare, and +1 with the passivant. Bare: In HSE06's charge +2 and +1 the atoms that have moved or rebonded reach nearly or right across the cell, so that form may need its own periodic images. Bare: In r²SCAN charge +1 lies 0.48 eV lower, by its relaxation alone, once the defect has moved to a site nearby, which isn't counted here. Bare: In HSE06 charge +2 lies 0.31 eV lower, by its relaxation alone, once the defect has moved to a site nearby, which isn't counted here. Bare: In HSE06 these atoms have left their sites in the clean stack, by up to 1.8 Å: in charge +2 and +1, O234. The energies and levels of such a charge include that rearrangement. Bare: In charge +2 the atoms ended in different forms in HSE06 and r²SCAN, so part of their difference is one of structure. Bare: In HSE06's charge +1 the stack has rebonded well beyond the defect, and an atom over 5 Å away has moved by over 1 Å. Its energy and levels include that rearrangement. With the passivant: In r²SCAN charge +1 lies 0.75 eV lower, by its relaxation alone, once the defect has moved to a site nearby, which isn't counted here. With the passivant: In HSE06's charge −1 the stack has rebonded well beyond the defect, and an atom over 5 Å away has moved by over 1 Å. Its energy and levels include that rearrangement.", "HSE06": -4.72, "HISS": -4.91, "r²SCAN": -4.87}, {"member": "at a depth of 5.7 Å (O130, which was bonded to two Si)", "note": "At mid-gap HSE06 has the charge +2 when bare, and +1 with the passivant.", "HSE06": -4.54, "HISS": -4.96, "r²SCAN": -5.07}]}, {"quantity": "the level +1/0 with the passivant, in eV over the valence edge of amorphous InGaZnO₄"}, {"quantity": "the level +1/−1 with the passivant, in eV over the valence edge of amorphous InGaZnO₄"}]}